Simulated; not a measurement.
{"formula": "HfZr2Au", "space_group": "P4mm", "property": "Bader charges", "method": {"name": "r²SCAN, with Bader's analysis of the density", "program": "our DFT code", "known_error": "In our tests on over 100 crystals, our DFT code's and VASP's mean charges of an element differed by 0.01 e in the median, and by about 0.3 e at most, in perchlorates, where our DFT code's match a calculation with all the electrons."}, "notes": ["Sites are numbered by element in the order of the structure's list, and are given only where an element's atoms differ by 0.05 e or more.", "A Bader charge is not an oxidation state: in a salt it's usually smaller, and in an alloy it also counts how the atoms share the space.", "Our own script averages the atoms' charges, and gives any maximum of the density on a bond between two like atoms of a non-metal or metalloid to those atoms.", "Electrons between the atoms, as in an electride, count as an atom's unless the density has a maximum there.", "The values leave out spin–orbit coupling."], "values": {"mean_charges_e": {"Hf": 0.47, "Zr": 0.52, "Au": -1.51}, "charges_of_unlike_sites_e": {"Zr1": 0.56, "Zr2": 0.48}, "mean_basin_volumes_Å3": {"Hf": 19.9, "Zr": 20.1, "Au": 25.0}}, "structure": {"cell": {"a": 3.226, "c": 8.185}, "sites": [["Hf", "1a", 0, 0, 0], ["Zr", "1a", 0, 0, 0.4651], ["Zr", "1b", 0.5, 0.5, 0.74], ["Au", "1b", 0.5, 0.5, 0.2223]], "relaxed_in": "r²SCAN", "starting_structure": "a calculated one from the Alexandria database"}, "ground_state": {"method": "r²SCAN", "program": "our DFT code", "energy_above_hull_meV_per_atom": 52, "magnetic_order": "none"}, "run_times": {"this_property": ["Our DFT code, r²SCAN single point with Bader charges (4 atoms, 2,560 k-points): 20 s on 4 vCPUs (AMD EPYC)."]}}